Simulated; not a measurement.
{"formula": "CH6CaN2O10Re2", "space_group": "P-1", "property": "band gap under pressure", "method": {"name": "r²SCAN+rVV10, from cells of slightly less and more volume with the shape and atoms relaxed, at 0 K", "program": "dft", "known_error": "In our tests of r²SCAN on nine mostly stiff crystals without moments, the gap's dE/d ln V was on average 1.0 eV from the measured one and its dE/dP 7 meV per GPa, though a soft crystal's error per GPa can be many times that."}, "notes": ["The slopes leave out spin–orbit coupling, which can change them.", "The remaining notes are on the crystal's structure and ground state.", "The gap in r²SCAN+rVV10 is typically 20 to 30% too narrow, by our tests."], "caution": "Some of these results are doubtful; see the notes after them.", "values": {"gap_slope_with_pressure_meV_per_GPa": null, "gap_slope_with_log_volume_eV": null, "least_direct_gap_slope_with_log_volume_eV": null, "hydrostatic_bulk_modulus_GPa": null}, "structure": {"cell": {"a": 7.212, "b": 8.977, "c": 8.897, "alpha": 110.88, "beta": 90.24, "gamma": 105.15}, "sites": [["Ca", "2i", 0.075, 0.2169, 0.4851], ["Re", "2i", 0.2141, 0.6677, 0.8328], ["Re", "2i", 0.3418, 0.618, 0.3541], ["C", "2i", 0.2572, 0.1215, 0.7604], ["O", "2i", 0.1272, 0.7619, 0.7215], ["O", "2i", 0.123, 0.0649, 0.6453], ["O", "2i", 0.0995, 0.4563, 0.7543], ["O", "2i", 0.1715, 0.7585, 0.0312], ["O", "2i", 0.2184, 0.4698, 0.4278], ["O", "2i", 0.2312, 0.0933, 0.2607], ["O", "2i", 0.2499, 0.7881, 0.4266], ["O", "2i", 0.3159, 0.5396, 0.1464], ["O", "2i", 0.4163, 0.3211, 0.5759], ["O", "2i", 0.4614, 0.7039, 0.8252], ["N", "2i", 0.24, 0.2306, 0.9034], ["N", "2i", 0.4196, 0.0732, 0.7405], ["H", "2i", 0.1288, 0.2807, 0.9108], ["H", "2i", 0.1835, -0.0169, 0.1783], ["H", "2i", 0.3509, 0.2899, 0.9922], ["H", "2i", 0.3343, 0.1574, 0.2199], ["H", "2i", 0.4256, 0.983, 0.6349], ["H", "2i", 0.4665, 0.8775, 0.1738]], "relaxed_in": "r²SCAN+rVV10", "starting_structure": "a calculated one from the Materials Project"}, "ground_state": {"method": "r²SCAN+rVV10", "program": "dft", "energy_above_hull_meV_per_atom": 41, "band_gap_eV": 3.76, "band_gap_with_spin_orbit_eV": 3.74, "magnetic_order": "none"}, "notes_on_the_results": {"notes": ["Under pressure the structure rearranges, with atoms moving by up to 0.13 Å, so the numbers that follow may be far off, and don't count as results. With 2% less and more volume (steps of 0.02 in ln V), and the shape and atoms relaxed, the pressure changes by +0.29 and −0.31 GPa, which is a bulk modulus of 15.1 GPa. Each 1% of volume changes a by 0.02%, b by 0.04% and c by 1.31%, and the angles too. The r²SCAN+rVV10 gap changes by −12 meV when squeezed and by +33 meV when stretched. Those make no single slope. The squeezed side alone gives a dE/d ln V of 0.61 eV and the stretched side 1.63, and neither counts as a result. The least direct gap changes by −13 meV when squeezed and by +35 meV when stretched. Those make no single slope. The squeezed side alone gives a dE/d ln V of 0.64 eV and the stretched side 1.75, and neither counts as a result."]}, "run_times": {"this_property": ["r²SCAN+rVV10 relaxation in a fixed cell, 9 runs (44 atoms, 80 k-points): from 51 s (1 step) to 3.7 min (9 steps) on 16 vCPUs, summing to 19 min.", "r²SCAN+rVV10 single point with band energies, 3 runs (44 atoms, 24 k-points): from 18 s (bands at 65 k-points) to 37 s (bands at 64 k-points) on 16 vCPUs, summing to 74 s.", "Together these used 5.3 vCPU-hours."]}}